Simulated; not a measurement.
{"formula": "NiVO4", "space_group": "Cm", "property": "effective masses", "method": {"name": "r²SCAN+U without spin–orbit coupling or phonons, as the bare bands' conductivity masses, averaged over each edge's carriers at 300 K", "program": "The DFT code and BoltzTraP2 26.3.1", "known_error": "We have no test on magnets, whose masses depend strongly on the functional and the U."}, "notes": ["A carrier's mass is the harmonic mean over directions.", "The distance to the next band is the least at one k-point, among the states within 0.1 eV of the edge.", "A density-of-states mass is that of one band with both spins which would hold as many carriers.", "The moments are held in their order, which a real crystal may have lost at 300 K. Another order, even of nearly the same energy, can halve or double a heavy mass.", "These masses can depend strongly on the U, and with the same U two codes differed by a quarter in one of our tests. Real carriers in such a crystal may hop as small polarons, which are left out.", "Coordinates of k are in the reciprocal axes of the conventional cell.", "The remaining notes are on the crystal's structure and ground state.", "In our tests on oxides, the gap in r²SCAN with a U missed measured ones by 0.5 eV on average, and was about as often too wide as too narrow.", "r²SCAN+U can choose the wrong magnetic order, or give one to a crystal that really has none."], "caution": "Some of these results are doubtful; see the notes after them.", "structure": {"cell": {"a": 8.667, "b": 6.354, "c": 5.606, "beta": 129.81}, "sites": [["Ni", "2a", 0, 0, 0], ["Ni", "2a", 0.4834, 0, 0.73], ["V", "2a", 0.0346, 0, 0.5371], ["V", "2a", 0.5175, 0, 0.2851], ["O", "2a", 0.2924, 0, 0.7937], ["O", "2a", 0.3066, 0, 0.2967], ["O", "2a", 0.6581, 0, 0.1639], ["O", "2a", 0.684, 0, 0.6812], ["O", "4b", 0.4872, 0.3123, 0.7264], ["O", "4b", 0.4887, 0.3053, 0.2503]], "relaxed_in": "r²SCAN+U (U = 2.4 eV on Ni and 1 eV on V)", "starting_structure": "a calculated one from the Alexandria database"}, "values": {"electron_mass_mₑ": 2.5, "electron_masses_by_direction_mₑ": {"at 4° from c": 1.1, "along b": 5.9, "at 4° from the normal to the bc plane": 8.8}, "electron_density_of_states_mass_mₑ": 4.4, "effective_density_of_conduction_states_at_300_K_per_cm3": 2.3e+20, "conduction_bottom_at": "near k = (0.03, 0.37, −0.5)", "distance_to_the_next_conduction_band_of_its_spin_eV": 0.3, "distance_to_the_conduction_bottom_of_the_other_spin_eV": 1.14, "hole_mass_mₑ": 2.8, "hole_masses_by_direction_mₑ": {"at 12° from c": 2.1, "at 12° from the normal to the bc plane": 3.0, "along b": 3.9}, "hole_density_of_states_mass_mₑ": 3.5, "effective_density_of_valence_states_at_300_K_per_cm3": 1.6e+20, "valence_top_at": "Γ", "distance_to_the_next_valence_band_of_its_spin_eV": 0.18, "distance_to_the_valence_top_of_the_other_spin_eV": 0.08}, "ground_state": {"method": "r²SCAN+U", "program": "dft", "energy_above_hull_meV_per_atom": 136, "magnetic_order": "ferromagnetic"}, "notes_on_the_results": {"notes": ["HSE06 puts the conduction bottom near k = (0, 0.4, 0.5), so the electrons' masses may differ from these.", "HSE06 puts the valence top near k = (0, 0.4, 0.5), so the holes' masses may differ from these.", "The gap of these bands, 0.60 eV, is well under HSE06's, 1.60, but HSE06 can overstate the gaps of such compounds, so either may be the nearer.", "The remaining notes are on the crystal's structure and ground state.", "The crystal's relaxation began in space group I4_1md with 12 atoms in the primitive cell, and didn't keep that symmetry."]}, "run_times": {"this_property": ["r²SCAN+U single point with band energies, 6 runs (12 atoms, 7×7×7 k-mesh, spin-polarised): from 22 s (bands at 143 k-points) to 49 s (bands at 320 k-points) on 16 vCPUs, summing to 3.8 min.", "BoltzTraP2, band interpolation and Boltzmann transport (12 atoms, 7 bands, 670 irreducible k-points): 12 s on 4 vCPUs (Intel Xeon).", "Together these used 61 vCPU-minutes."]}}